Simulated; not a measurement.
{"formula": "Ti5Co4Ni", "space_group": "P4/mmm", "property": "magnetic moments under pressure", "method": {"name": "r²SCAN, from cells of slightly less and more volume with the shape and atoms relaxed, at 0 K", "program": "dft", "known_error": "In our tests of r²SCAN on three strongly magnetic metals, the net moment's fall with pressure was within 12% of the measured one in two of them, but three times too small in YFe₂, and in 29 crystals whose d ln m/d ln V was 1 or more, another meta-GGA found no magnetic order in half, and typically differed by a factor of two in the rest."}, "notes": ["The remaining notes are on the crystal's structure and ground state.", "r²SCAN puts the magnetic metals Cr, Fe and Co too low in energy beside many of their compounds, so one that has been made can seem unstable, most of all where that element is among its competing phases.", "r²SCAN can give a metal moments that are too large, or that the real one lacks, and can choose the wrong order."], "values": {"log_moment_slope_with_log_volume": 2.01, "hydrostatic_bulk_modulus_GPa": 162}, "structure": {"cell": {"a": 2.987, "c": 14.971}, "sites": [["Ti", "1a", 0, 0, 0], ["Ti", "2g", 0, 0, 0.1995], ["Ti", "2g", 0, 0, 0.399], ["Co", "2h", 0.5, 0.5, 0.0992], ["Co", "2h", 0.5, 0.5, 0.3], ["Ni", "1d", 0.5, 0.5, 0.5]], "relaxed_in": "r²SCAN", "starting_structure": "a calculated one from the Alexandria database"}, "ground_state": {"method": "r²SCAN", "program": "dft", "energy_above_hull_meV_per_atom": 18, "magnetic_order": "antiferromagnetic"}, "notes_on_the_results": {"notes": ["With 2% less and more volume (steps of 0.02 in ln V), and the shape and atoms relaxed, in the same magnetic order, the pressure changes by +3.37 and −3.10 GPa, which is a bulk modulus of 162 GPa. Each 1% of volume changes a by 0.34% and c by 0.32%.", "The integral of the spin density's size, which is 0.79 μB per atom, changes by −4.01% when squeezed and by +4.04% when stretched, so d ln m/d ln V is 2.01."]}, "run_times": {"this_property": ["r²SCAN relaxation in a fixed cell, 5 runs (20 atoms, 324 k-points, spin-polarised): from 50 s to 77 s (both of those: 3 steps) on 16 vCPUs (AMD EPYC), summing to 5.4 min."]}}